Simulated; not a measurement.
{"title": "H₂Se(g) → SeH* + H*, at two bonded surface atoms (bare In and bare P) on InP(110)", "sort": "dissociative adsorption", "process": "epitaxy on InP from the vapour, or its doping, pretreatment or contamination", "equation": "H₂Se(g) → SeH* + H*", "surface": "InP(110): unreconstructed, and the face of cleavage rather than the usual one of growth. It is clean. The site is two bonded surface atoms (In and P), which are bare. In the equation, * marks a group on the surface.", "molecules": ["hydrogen selenide"], "series": [{"series": "dissociative adsorption, as the reaction changes (crystal: InP; face: (110); cover of the other sites: none; at two bonded surface atoms (bare In and bare P))", "what_changes": "the reaction", "here": "H₂Se(g) → SeH* + H*"}, {"series": "dissociative adsorption, as the face changes (reaction: H₂Se(g) → SeH* + H*; crystal: InP; cover of the other sites: none)", "what_changes": "the face", "here": "(110), at two bonded surface atoms (bare In and bare P)"}, {"series": "dissociative adsorption, as the crystal changes (reaction: H₂Se(g) → SeH* + H*; face: (110); cover of the other sites: none; site: two bonded surface atoms)", "what_changes": "the crystal", "here": "InP, at two bonded surface atoms (bare In and bare P)"}], "method": {"slab": "The slab has 5 atomic layers, and was built at the bulk's r²SCAN+rVV10 lattice constants. Its lowest layer is held, as is the underside's ending of H. The top's reconstruction and cover were chosen, and weren't tested against others. For this record DFT relaxed all but the 24 held atoms of the slab's 72 (In₃₀P₃₀H₁₂), in a periodic cell of 12.49 by 11.77 Å at 90° (1.47 nm²) that is 25 Å high.", "dft": "Plane-wave PAW DFT in our DFT code, with a cutoff of 510 eV (around which the plane waves fade out), a 2×2 mesh of k-points shifted from Γ by 0.5 and 0.5 of a step, Gaussian smearing of 0.02 eV and a dipole correction. Each gas is one molecule in a box, at the same cutoff. Structures were converged on r²SCAN+rVV10's own forces, to 0.03 eV/Å unless a doubt says otherwise, by our optimiser, in which a learned potential only chooses the next point. Each energy is then a single point with a search for lower electronic states, magnetic ones included. The values in HSE06-D3(BJ), rev-vdW-DF2, RPBE and ωB97M-V are such single points on r²SCAN+rVV10's structures, and not those methods' own minima or saddles. RPBE has no dispersion term, so can put a state that dispersion binds, as it does a large adsorbed molecule, far too high.", "search": "Paths were searched with the potential PET-MAD (PET-MAD-S 1.6, learned from r²SCAN without spin), with D3(BJ) added. From 2 choices of reacting atoms it relaxed 105 poses with the bonds half made, tried to climb from 16 of them to saddles, and drove the bonds from 10 other starts, and found 18 paths, repeats included. The choices were of these sorts: SeH goes to the In atom and H to the P atom; SeH goes to the P atom and H to the In atom. 2 of the lowest paths were then tried in DFT. The record gives one that runs downhill from the gas if there is one, and otherwise the lowest, preferring those without side reactions. Each saddle has a negative curvature in DFT, and was followed down on both sides. A lower path, or another reaction altogether, may exist. Any barrier between the gas and the path's start wasn't searched for in DFT.", "zero_point_terms": "They are harmonic, from the vibrations of 9 atoms at and around the reacting bonds, with all the others held. Each is for r²SCAN+rVV10's own states, and needn't suit a method whose value is between others.", "warnings": "The optimiser's points go through the program's interface for dynamics, which can warn of a trajectory's energy whenever the search jumps to an unrelated structure. A real change of electronic state at a given structure shows against its single point, and is then listed as a doubt."}, "known_errors": ["This sort of step missed our check against measurements. Against 3 measured activation energies of hydrides' and HCl's sticking on Si(001) and Ge(001), with zero-point terms added and the lowest of our mechanisms for each, r²SCAN+rVV10 was off by 0.33 eV on average (98% of their mean size), and too low in each. On the same structures the error was 0.26 eV (77%) in HSE06-D3(BJ), 0.21 eV (62%) in rev-vdW-DF2, 0.19 eV (57%) in RPBE. An apparent activation energy of sticking is only a rough measure of the saddle's energy from the gas.", "In 94 random steps of this kind, a second search with two to four times the tries found a path more than 0.1 eV lower, or one with no barrier, in 6, where barriers averaged 1.0 eV. Six slower ones hadn't ended, and neither search can find a mechanism that wasn't among its routes.", "On our structures, mostly of non-metals, VASP's single points repeated 133 of r²SCAN+rVV10's barriers to 0.008 eV on average (1% of their mean size), and 159 reaction energies to 0.012 eV (1%). A finer k-mesh moved such values by under 0.01 eV on average (under 1%), and by 0.17 eV at most.", "Energies are electronic ones, extrapolated to no smearing, with no zero-point, thermal or entropy terms and no spin–orbit coupling. They hold for this slab and coverage, and the slab's size wasn't varied for this case."], "reacting_bonds": {"site_and_mechanism": "SeH goes to the In atom and H to the P atom", "bonds_to_form": ["Se73–In8", "H74–P4"], "bonds_to_break": ["Se73–H74"]}, "outcome": "One saddle was found on the path.", "values": [{"quantity": "barrier", "definition": "The energy of the saddle less that of the adsorbed complex. The path itself starts 0.07 eV above the latter, and no barrier between those two was calculated.", "eV": {"r²SCAN+rVV10": 0.66, "HSE06-D3(BJ)": 0.74, "rev-vdW-DF2": 0.65, "RPBE": 0.58, "ωB97M-V": 0.84}, "agreement": "The slab's 4 methods with dispersion span 0.19 eV, or 29% of r²SCAN+rVV10's value.", "zero_point_term_to_add_eV": {"r²SCAN+rVV10": -0.07}}, {"quantity": "saddle's energy from the gas", "definition": "The energy of the saddle less that of the reactants apart. It's negative where the saddle lies below the gas's level.", "eV": {"r²SCAN+rVV10": -0.27, "HSE06-D3(BJ)": -0.32, "rev-vdW-DF2": -0.19, "RPBE": 0.24, "ωB97M-V": 0.07}, "agreement": "The slab's 4 methods with dispersion disagree on the sign, and span 0.39 eV, or 144% of r²SCAN+rVV10's value. RPBE, without dispersion, has the opposite sign to r²SCAN+rVV10.", "zero_point_term_to_add_eV": {"r²SCAN+rVV10": -0.03}}, {"quantity": "reverse barrier", "definition": "The energy of the saddle less that of the path's end.", "eV": {"r²SCAN+rVV10": 1.12, "HSE06-D3(BJ)": 1.22, "rev-vdW-DF2": 1.06, "RPBE": 1.05, "ωB97M-V": 1.48}, "agreement": "The slab's 4 methods with dispersion span 0.42 eV, or 37% of r²SCAN+rVV10's value.", "zero_point_term_to_add_eV": {"r²SCAN+rVV10": -0.09}}, {"quantity": "adsorption energy", "definition": "The energy of the adsorbed complex less that of the reactants apart. It's negative where the gas binds, before it reacts. Only places near the reacting sites were searched.", "eV": {"r²SCAN+rVV10": -0.93, "HSE06-D3(BJ)": -1.05, "rev-vdW-DF2": -0.84, "RPBE": -0.34, "ωB97M-V": -0.77}, "agreement": "The slab's 4 methods with dispersion agree on the sign, and span 0.28 eV, or 30% of r²SCAN+rVV10's value. RPBE, without dispersion, has the same sign as r²SCAN+rVV10.", "zero_point_term_to_add_eV": {"r²SCAN+rVV10": 0.04}}, {"quantity": "reaction energy", "definition": "The energy of the path's end less that of the reactants apart. It's negative where the step releases energy. The product is the minimum in which this path ends, and may not be the lowest.", "eV": {"r²SCAN+rVV10": -1.39, "HSE06-D3(BJ)": -1.53, "rev-vdW-DF2": -1.25, "RPBE": -0.81, "ωB97M-V": -1.41}, "agreement": "The slab's 4 methods with dispersion agree on the sign, and span 0.28 eV, or 20% of r²SCAN+rVV10's value. RPBE, without dispersion, has the same sign as r²SCAN+rVV10.", "zero_point_term_to_add_eV": {"r²SCAN+rVV10": 0.07}}], "rate_constants": {"about": "log₁₀ of rates in s⁻¹ over one saddle at one site, by harmonic transition-state theory. Each takes its method's energies, and r²SCAN+rVV10's quantum vibrations of the atoms that the zero-point terms cover, with those under 50 cm⁻¹ raised to that. The spread is that of the methods with dispersion. It isn't the whole error, since tunnelling, other paths, anharmonic motion and the other atoms' entropy are left out. None is given where a barrier is too low for the theory, or from a molecule that the method binds by under 3kT. They haven't been checked against measurements, and aren't rates of growth or etching.", "tables": [{"of": "From the gas over the saddle. It's for a free site and an ideal gas at 1 Torr, and holds while adsorbed molecules mostly desorb again. None is given where they would mostly fill the site.", "rates": [{"celsius": 400, "log10_per_second": {"r²SCAN+rVV10": 4.2, "HSE06-D3(BJ)": 4.6, "rev-vdW-DF2": 3.6, "RPBE": 0.5, "ωB97M-V": 1.7}, "spread_in_decades": 2.9}, {"celsius": 550, "log10_per_second": {"r²SCAN+rVV10": 4.0, "HSE06-D3(BJ)": 4.2, "rev-vdW-DF2": 3.5, "RPBE": 0.9, "ωB97M-V": 1.9}, "spread_in_decades": 2.3}, {"celsius": 700, "log10_per_second": {"r²SCAN+rVV10": 3.8, "HSE06-D3(BJ)": 4.0, "rev-vdW-DF2": 3.4, "RPBE": 1.2, "ωB97M-V": 2.0}, "spread_in_decades": 2.0}]}, {"of": "From the adsorbed complex over the saddle. The molecule can desorb instead, so this doesn't rank gases by how readily they react.", "rates": [{"celsius": 400, "log10_per_second": {"r²SCAN+rVV10": 8.4, "HSE06-D3(BJ)": 7.8, "rev-vdW-DF2": 8.5, "RPBE": 9.0, "ωB97M-V": 7.0}, "spread_in_decades": 1.5}, {"celsius": 550, "log10_per_second": {"r²SCAN+rVV10": 9.3, "HSE06-D3(BJ)": 8.8, "rev-vdW-DF2": 9.3, "RPBE": 9.8, "ωB97M-V": 8.2}, "spread_in_decades": 1.1}, {"celsius": 700, "log10_per_second": {"r²SCAN+rVV10": 9.9, "HSE06-D3(BJ)": 9.5, "rev-vdW-DF2": 9.9, "RPBE": 10.3, "ωB97M-V": 8.9}, "spread_in_decades": 1.0}]}, {"of": "Backwards from the path's end over the saddle.", "rates": [{"celsius": 400, "log10_per_second": {"r²SCAN+rVV10": 5.0, "HSE06-D3(BJ)": 4.3, "rev-vdW-DF2": 5.5, "RPBE": 5.5, "ωB97M-V": 2.3}, "spread_in_decades": 3.2}, {"celsius": 550, "log10_per_second": {"r²SCAN+rVV10": 6.5, "HSE06-D3(BJ)": 5.9, "rev-vdW-DF2": 6.8, "RPBE": 6.9, "ωB97M-V": 4.3}, "spread_in_decades": 2.5}, {"celsius": 700, "log10_per_second": {"r²SCAN+rVV10": 7.5, "HSE06-D3(BJ)": 7.0, "rev-vdW-DF2": 7.8, "RPBE": 7.8, "ωB97M-V": 5.6}, "spread_in_decades": 2.2}]}]}, "states": {"about": "All of these are r²SCAN+rVV10's, unless a key names another method. An atom's number is its place in the cell, and a bonded neighbour is any atom within about 1.3 times the sum of the covalent radii, which at a saddle can be a mere contact. Energies count from the surface before the step, with any arriving gas far away. An imaginary wavenumber is from DFT's curvature along a direction that the optimiser's model gave, so its size is a lower limit. Stiff vibrations are the harmonic ones above 1300 cm⁻¹, of the atoms around the reacting bonds alone. A slab's gap and edges are those of the whole thin slab at its k-points, surface states and underside included, so they aren't the material's own. Those points omit Γ, so they can overstate even the slab's gap, and serve only to compare states. Where a molecule has no bound empty level, its LUMO is a state of its box. The dipole is the whole cell's, and is positive where its positive end is on top.", "in_order": [{"state": "the surface before the step", "is": "a minimum", "bonded_neighbours_Å": {"P4": "In7 2.51, In8 2.51, In16 2.57", "In8": "P5 2.51, P4 2.51, P20 2.52"}, "bader_charges_e": {"P4": -0.83, "In8": 0.87}, "gap_eV": {"r²SCAN+rVV10": 1.96, "HSE06-D3(BJ)": 2.37}, "band_edges_from_the_vacuum_eV": {"r²SCAN+rVV10": {"highest_filled": -5.62, "lowest_empty": -3.65}, "HSE06-D3(BJ)": {"highest_filled": -5.82, "lowest_empty": -3.45}}, "dipole_e_Å": -0.02}, {"state": "the arriving gas", "is": "a molecule of H₂Se", "lengths_Å": {"Se73–H74": 1.46}, "stiff_vibrations_per_cm": [2427, 2441], "bonded_neighbours_Å": {"Se73": "H75 1.46, H74 1.46", "H74": "Se73 1.46"}, "bader_charges_e": {"Se73": 0.15, "H74": -0.08}, "homo_lumo_gap_eV": {"r²SCAN+rVV10": 5.63, "HSE06-D3(BJ)": 5.88}}, {"state": "the adsorbed complex", "is": "a minimum off the path, the lowest that was found with the gas whole, which may lie at another site", "energy_eV": -0.93, "lengths_Å": {"Se73–H74": 1.51, "Se73–In2": 2.82, "H75–P5": 2.34}, "stiff_vibrations_per_cm": [1870, 1950], "bonded_neighbours_Å": {"In2": "P11 2.54, P10 2.54, P14 2.54, Se73 2.82", "P5": "In8 2.51, In9 2.52, In17 2.58", "Se73": "H74 1.51, H75 1.51, In2 2.82", "H74": "Se73 1.51", "H75": "Se73 1.51"}, "bader_charges_e": {"In2": 0.93, "P5": -0.86, "Se73": -0.02, "H74": 0.02, "H75": 0.02, "sum over the atoms from the gas": 0.03}, "gap_eV": {"r²SCAN+rVV10": 1.99, "HSE06-D3(BJ)": 2.41}, "dipole_e_Å": 0.11, "other_bonds_since_the_reactants": "In2–Se73 formed"}, {"state": "the path's start", "is": "a minimum", "energy_eV": -0.86, "lengths_Å": {"Se73–In8": 2.85, "H74–P4": 3.52, "Se73–H74": 1.47}}, {"state": "the saddle", "is": "a saddle", "energy_eV": -0.27, "lengths_Å": {"Se73–In8": 2.73, "H74–P4": 1.69, "Se73–H74": 1.85}, "angles_deg": {"H74–Se73–In8": 66, "Se73–H74–P4": 141}, "imaginary_wavenumber_per_cm": 711, "stiff_vibrations_per_cm": [2356], "bonded_neighbours_Å": {"P4": "H74 1.69, In7 2.50, In16 2.56, In8 2.57", "In8": "P20 2.51, P5 2.52, P4 2.57, Se73 2.73", "Se73": "H75 1.47, H74 1.85, In8 2.73", "H74": "P4 1.69, Se73 1.85"}, "bader_charges_e": {"P4": -0.81, "In8": 0.96, "Se73": -0.18, "H74": 0.07, "sum over the atoms from the gas": -0.17}, "gap_eV": {"r²SCAN+rVV10": 2.01, "HSE06-D3(BJ)": 2.42}, "dipole_e_Å": -0.04}, {"state": "the path's end", "is": "a minimum", "energy_eV": -1.39, "lengths_Å": {"Se73–In8": 2.54, "H74–P4": 1.42, "Se73–H74": 4.39}, "stiff_vibrations_per_cm": [2295, 2395], "bonded_neighbours_Å": {"P4": "H74 1.42, In7 2.53, In16 2.57, In8 2.65", "In8": "P5 2.53, P20 2.57, P4 2.65, Se73 2.54", "Se73": "H75 1.47, In8 2.54", "H74": "P4 1.42"}, "bader_charges_e": {"P4": -0.15, "In8": 1.0, "Se73": -0.36, "H74": -0.49, "sum over the atoms from the gas": -0.91}, "gap_eV": {"r²SCAN+rVV10": 1.87, "HSE06-D3(BJ)": 2.38}, "dipole_e_Å": -0.2}]}, "structures": {"about": "Positions in Å of the reacting groups and the atoms that hold them, with the vacuum along +z. The slab is periodic in its plane, so two bonded atoms may be printed a cell apart. The minima and saddles are r²SCAN+rVV10's.", "the path's start": "P4 2.09 4.17 15.98; P5 6.22 4.17 15.99; In7 0.00 5.38 15.33; In8 4.15 5.57 15.52; In16 2.09 2.89 13.78; P20 4.17 7.26 13.63; Se73 4.08 7.42 17.69; H74 2.93 6.71 18.27; H75 3.16 8.43 17.01", "the saddle": "P4 2.11 4.31 15.77; P5 6.25 4.15 15.98; In7 -0.07 5.45 15.28; In8 4.28 5.66 15.52; In16 2.08 2.76 13.72; P20 4.19 7.32 13.64; Se73 3.52 6.27 18.07; H74 2.54 4.90 17.29; H75 2.53 7.24 17.57", "the path's end": "P4 2.12 4.44 15.59; P5 6.25 4.09 16.01; In7 -0.17 5.47 15.30; In8 4.39 5.79 15.83; In16 2.09 2.81 13.60; P20 4.18 7.23 13.71; Se73 4.17 7.12 17.99; H74 1.96 3.56 16.69; H75 3.30 8.12 17.33"}, "run_times": ["relaxations with the learned potential PET-MAD and D3(BJ) (72 atoms): 19 s on 8 vCPUs (AMD EPYC).", "search for the step's paths with the learned potential PET-MAD and D3(BJ) (75 atoms): 455 s on 16 vCPUs (Intel Xeon).", "r²SCAN+rVV10 relaxation in our DFT code, with the learned potential PET-MAD choosing the steps, 4 runs (72 to 75 atoms): 39 to 134 s each on 16 vCPUs (AMD EPYC, Intel Xeon).", "r²SCAN+rVV10 single point in our DFT code, with a search for lower electronic states, 7 runs (72 to 75 atoms): 83 to 451 s each on 16 vCPUs (AMD EPYC, Intel Xeon).", "r²SCAN+rVV10 relaxation of a molecule in our DFT code, with the learned potential PET-MAD choosing the steps (3 atoms): 20 s on 8 vCPUs (AMD EPYC).", "r²SCAN+rVV10 single point of a molecule in our DFT code, with a search for lower electronic states (3 atoms): 17 s on 8 vCPUs (AMD EPYC).", "r²SCAN+rVV10 search for saddles and their ends in our DFT code, with the learned potential PET-MAD choosing the steps (75 atoms): 437 s on 16 vCPUs (AMD EPYC).", "rev-vdW-DF2 single point of a molecule in our DFT code, with a search for lower electronic states (3 atoms): 12 s on 8 vCPUs (AMD EPYC).", "RPBE single point of a molecule in our DFT code, with a search for lower electronic states (3 atoms): 6 s on 8 vCPUs (AMD EPYC).", "HSE06-D3(BJ) single point of a molecule in our DFT code, with a search for lower electronic states (3 atoms): 12 s on 8 vCPUs (AMD EPYC).", "ωB97M-V single point of a molecule in our DFT code, with a search for lower electronic states (3 atoms): 125 s on 8 vCPUs (Intel Xeon).", "rev-vdW-DF2 single point in our DFT code, with a search for lower electronic states (72 atoms): 44 s on 16 vCPUs (AMD EPYC).", "RPBE single point in our DFT code, with a search for lower electronic states (72 atoms): 36 s on 16 vCPUs (AMD EPYC).", "HSE06-D3(BJ) single point in our DFT code, with a search for lower electronic states (72 atoms): 19 s on one H100.", "ωB97M-V single point in our DFT code, with a search for lower electronic states (72 atoms): 48 s on one H200.", "rev-vdW-DF2 single points on 3 structures in our DFT code, with a search for lower electronic states (75 atoms): 267 s on 16 vCPUs (AMD EPYC).", "RPBE single points on 3 structures in our DFT code, with a search for lower electronic states (75 atoms): 177 s on 16 vCPUs (AMD EPYC).", "HSE06-D3(BJ) single points on 3 structures in our DFT code, with a search for lower electronic states (75 atoms): 2,620 s on 16 vCPUs (AMD EPYC 9755).", "ωB97M-V single points on 3 structures in our DFT code, with a search for lower electronic states (75 atoms): 10,579 s on 16 vCPUs (Intel Xeon 6975P-C).", "r²SCAN+rVV10 force constants by finite differences in our DFT code, 4 runs (72 to 75 atoms): 343 to 1,764 s each on 16 vCPUs (AMD EPYC, Intel Xeon).", "r²SCAN+rVV10 force constants by finite differences in our DFT code (3 atoms): 35 s on 8 vCPUs (AMD EPYC)."]}